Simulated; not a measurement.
{"formula": "Na2Cd3Br8", "space_group": "C2/m", "property": "lattice thermal conductivity", "of": {"temperature_K": 300}, "method": {"name": "the phonons' Boltzmann equation with three-phonon, four-phonon and isotope scattering, and wave-like tunnelling between branches, on forces from r²SCAN+rVV10", "program": "The DFT code, phono3py 4.13 and FourPhonon 1.3, with our own scripts for the force constants", "known_error": "In our test of r²SCAN near 300 K on 7 crystals with such strongly damped phonons, it was typically a factor of 1.4 from the measured value, and mostly too low."}, "notes": ["The crystal is taken as perfectly ordered, and any mixing of its elements on one kind of site, as in a solid solution, would usually lower the conductivity, and greatly if their masses differ widely.", "The conductivity is a mean over directions, for the perfect lattice as it is at 0 K, whether or not that survives to this temperature.", "The force constants were fitted to the forces in 108 randomly displaced supercells, with Born charges found by perturbation theory with r²SCAN.", "The strongest bonds set the cubic forces' share, which says little of a loosely held atom.", "The carriers' medians are weighted by the heat that each mode carries, and that of the free path needn't be the product of the other two. These medians follow whichever modes still carry the heat, so more scattering can raise them.", "Branches are counted from the lowest at each wavevector.", "The phonons' mesh has 630 wavevectors, and a listed mode's share of the heat is that of all its equivalent wavevectors together. The modes nearest Γ also stand for the longer waves that the mesh misses, so their shares, and those of the lowest frequencies, depend on the mesh. The four-phonon rates are sampled at random, so the lifetime and share of a mode that is scattered mostly that way can be far off.", "Tunnelling between branches is in the conductivity, and is left out of the shares of the heat and of the medians.", "An element's sites are numbered in the order in which the structure lists them.", "Wavevectors q are in the reciprocal axes of the conventional cell.", "The remaining notes are on the crystal's structure and ground state.", "The gap of a halide in r²SCAN+rVV10 is typically 25 to 35% too narrow, by our tests."], "caution": "Some of these results are doubtful; see the notes after them.", "structure": {"cell": {"a": 13.271, "b": 8.131, "c": 6.944, "beta": 91.53}, "sites": [["Na", "4i", 0.2743, 0, 0.9815], ["Cd", "2a", 0, 0, 0], ["Cd", "4h", 0, 0.2572, 0.5], ["Br", "4i", 0.117, 0, 0.3379], ["Br", "4i", 0.3784, 0, 0.6312], ["Br", "8j", 0.1208, 0.2348, 0.8344]], "relaxed_in": "r²SCAN+rVV10", "starting_structure": "a calculated one from the Alexandria database"}, "values": {"conductivity_W_per_m_K": 0.62, "conductivity_by_axis_W_per_m_K": {"a": 0.47, "b": 0.67, "c": 0.72}, "principal_conductivities_W_per_m_K": [0.41, 0.67, 0.78], "isotopically_pure_conductivity_W_per_m_K": 0.62, "conductivity_in_100_nm_grains_W_per_m_K": 0.54, "conductivity_by_axis_within_one_100_nm_grain_W_per_m_K": {"a": 0.4, "b": 0.59, "c": 0.63}, "frequency_below_which_heat_is_carried_in_100_nm_grains_cm-1": {"50%": 25, "90%": 80}, "percent_of_heat_by_the_lowest_three_branches_in_100_nm_grains": 70, "lattice_thermal_diffusivity_mm2_per_s": 0.44, "isochoric_heat_capacity_MJ_per_m3_K": 1.4, "heat_carriers": {"median_free_path_nm": 12, "median_speed_km_per_s": 1.3, "median_lifetime_ps": 7.8, "percent_of_heat_capacity_that_carries_half_the_heat": 0.75}, "frequency_below_which_heat_is_carried_cm-1": {"50%": 22, "90%": 69}, "percent_of_heat_by_frequency_cm-1": {"0 to 20": 42, "20 to 40": 37, "40 to 60": 9, "60 to 80": 5, "80 to 100": 3, "100 to 120": 1, "over 120": 4}, "percent_of_heat_by_branch": {"1": 20, "2": 27, "3": 28, "4": 3, "5": 2, "6": 2, "7 to 39": 18}, "modes_that_carry_the_most_heat": [{"branch": 3, "at": "q = (0, 1/7, 0)", "equivalent_wavevectors": 2, "frequency_cm-1": 18, "speed_km_per_s": 2.9, "lifetime_ps": 26, "percent_of_heat": 3.6}, {"branch": 3, "at": "q = (1/5, 0, 0)", "equivalent_wavevectors": 2, "frequency_cm-1": 13, "speed_km_per_s": 2.7, "lifetime_ps": 34, "percent_of_heat": 3.4}, {"branch": 3, "at": "q = (1/5, 1/7, 0)", "equivalent_wavevectors": 4, "frequency_cm-1": 21, "speed_km_per_s": 2.8, "lifetime_ps": 16, "percent_of_heat": 3.1}, {"branch": 3, "at": "q = (0, 1/7, 1/9)", "equivalent_wavevectors": 4, "frequency_cm-1": 24, "speed_km_per_s": 2.9, "lifetime_ps": 12, "percent_of_heat": 2.6}, {"branch": 3, "at": "q = (0, 0, 1/9)", "equivalent_wavevectors": 2, "frequency_cm-1": 16, "speed_km_per_s": 2.9, "lifetime_ps": 20, "percent_of_heat": 2.6}, {"branch": 1, "at": "q = (1/5, 0, 0)", "equivalent_wavevectors": 2, "frequency_cm-1": 5, "speed_km_per_s": 1.3, "lifetime_ps": 96, "percent_of_heat": 2.1}, {"branch": 2, "at": "q = (0, 0, 1/9)", "equivalent_wavevectors": 2, "frequency_cm-1": 8, "speed_km_per_s": 1.6, "lifetime_ps": 51, "percent_of_heat": 1.9}, {"branch": 2, "at": "q = (0, 1/7, 0)", "equivalent_wavevectors": 2, "frequency_cm-1": 10, "speed_km_per_s": 1.6, "lifetime_ps": 33, "percent_of_heat": 1.4}], "heat_capacity_weighted_anharmonic_linewidth_percent_of_frequency": 7.4, "cubic_forces_at_classical_thermal_displacements_percent_of_harmonic": 29, "four_phonon_percent_of_heat_carrying_phonons_scattering": 19, "tunnelling_percent_of_conductivity": 30}, "ground_state": {"method": "r²SCAN+rVV10", "program": "dft", "energy_above_hull_meV_per_atom": 30, "magnetic_order": "none"}, "notes_on_the_results": {"notes": ["The direction of the lowest principal value lies 23° from a.", "The conductivity would be 17% higher without four-phonon scattering, and 1% lower in the relaxation-time approximation.", "Our own correction for the longest sound waves, which phono3py's mesh samples poorly, gives 10% of the conductivity.", "The grains' walls are taken to scatter every phonon. The conductivity in grains includes 0.19 W/(m K) of tunnelling, which was calculated again with the walls' scattering added to the modes' widths. The values by axis within one grain include tunnelling.", "Tunnelling isn't calculated again for the mean values without four-phonon scattering and with one isotope of each element, but is held at 0.19 W/(m K).", "By the fitted force constants, the lowest optical mode at Γ is 39 cm⁻¹, with 59% of its kinetic energy on Cd (59% on Cd2) and 40% on Br (24% on Br2 and 14% on Br3); and the lowest mode of the waves that double the cell, at the zone-boundary point q = (1, 0, 0), is 19 cm⁻¹, moving the atoms mostly along c, with 62% of its kinetic energy on Br (31% on Br3 and 18% on Br1) and 34% on Cd (20% on Cd2 and 15% on Cd1). Under 40 cm⁻¹ the fit can be off by tens of cm⁻¹, and can hide a weak instability. A mode can be low because its atoms are heavy, so these shares needn't show which atom is held most loosely.", "At 300 K its phonons are strongly damped. Heat then also shifts their frequencies, which is left out, and can change the value by a third or more.", "A separate calculation of its harmonic spectrum, by frozen waves, found no imaginary mode at its own wavevectors.", "The remaining notes are on the crystal's structure and ground state.", "The crystal's relaxation moved far from the starting structure."]}, "run_times": {"this_property": ["Drawing of randomly displaced supercells: 2 s on 4 vCPUs (Intel Xeon).", "r²SCAN+rVV10 single point, 106 runs: from 4 s (65 atoms, 2 k-points) to 47 s (65 atoms, 2×2×2 k-mesh) on 16 vCPUs, summing to 26 min.", "r²SCAN+rVV10 single point, 6 runs (2 k-points): from 19 s (39 atoms) to 32 s (52 atoms) on 4 vCPUs (Intel Xeon), summing to 2.5 min.", "r²SCAN DFPT permittivity and Born charges with their ground state (13 atoms, 30 k-points, further k-points of its own for the field's response): 31 s on 16 vCPUs (Intel Xeon).", "phono3py and FourPhonon, phonon Boltzmann transport with three-phonon scattering and randomly sampled four-phonon processes, after a fit of force constants to given forces (13 atoms, 630 three-phonon q-points): 5.4 min on 16 vCPUs (AMD EPYC).", "Together these used 8.7 vCPU-hours."]}}